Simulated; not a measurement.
{"material": "amorphous P₀.₇Si₀.₃O₂.₃₅ on Si₃Ge", "family": "amorphous insulators on silicon, germanium and other cubic channels", "design": {"channel": "Si3Ge", "host": "P", "guest": "Si", "share": 0.3, "nitrogen": 0}, "what": "one cell of amorphous P₀.₇Si₀.₃O₂.₃₅", "formula": "O80P24Si10", "method": "Quenched from the melt with the learned potential PET-MAD, which also gave the vibrations, and relaxed with its cell in r²SCAN (our DFT code). The gap with vibrations is from one snapshot, so its difference from the gap at rest is noisy. A gap is at Γ. It passes over one filled level for every 20 anions, and up to as many empty ones that are spread over fewer than ten atoms. The optical permittivity is from r²SCAN in VASP.", "check_against_measurements": {"summary": "This method failed its check, against internal photoemission from one group on 12 channels and photoemission from seven groups on silicon. Between channels, a change in the insulator's conduction edge over the channel's valence edge was 0.68 eV off (root mean square), where 0.5 was allowed and predicting no change gives 0.70. A change of insulator was 0.69 eV off for electrons, against 0.64, and 0.87 for holes, against 0.92. Without silica, both were about twice as far off as predicting no change. Against internal photoemission, the conduction edges of insulators other than silica lay 0.5 eV too low on silicon, on average, and 0.5 eV too high on germanium. Barriers for holes were 0.7 eV too high on average, and Al₂O₃'s and HfO₂'s on silicon 0.9 to 2.3 eV too high. Nine of the alloy channels weren't compared, SiGe among them. The channel's gap, which the barrier for electrons subtracts, is unchecked, as are the density, the permittivity and the bonds.", "properties": {}}, "caveats": ["By our own rule, a cell is partly crystallised if its cations' strongest Bragg peak is over half a perfect crystal's. Glassy ones have 0.15 to 0.4 of it, and some lie between.", "The hybrid's gaps of these glasses can miss those of real films by about 2 eV either way. Silica's is 9.9 eV against a measured 8.9 (Afanas'ev and Stesmans, 2000)."], "quench_ps": 13.8, "partly_crystallised": false, "density_g_cm3": 1.763, "optical_permittivity_zz": 1.864, "gap_ev": {"r2scan": 5.323, "hse06": 6.444, "dielectric_dependent_pbe0": 10.228, "dielectric_dependent_pbe0_with_vibrations": 9.782}, "cations": {"P": {"anions_around": 4.0, "median_bond_angstrom": 1.574}, "Si": {"anions_around": 4.0, "median_bond_angstrom": 1.625}}, "largest_force_left_ev_angstrom": 0.094, "structure_from_learned_potential": {"lattice_angstrom": [[13.063, 0.0, 0.0], [0.0, 13.063, 0.0], [0.0, 0.0, 13.063]], "sites_fractional": [["O", 0.9847, 0.6149, 0.2617], ["O", 0.588, 0.3953, 0.3135], ["O", 0.2352, 0.1645, 0.4133], ["O", 0.3092, 0.1988, 0.8195], ["P", 0.3699, 0.6039, 0.982], ["P", 0.8279, 0.2162, 0.9173], ["P", 0.1834, 0.2622, 0.4011], ["P", 0.6293, 0.8518, 0.8358], ["O", 0.4173, 0.3036, 0.9592], ["O", 0.0574, 0.6088, 0.0132], ["O", 0.6011, 0.2922, 0.4881], ["Si", 0.4548, 0.7427, 0.5101], ["O", 0.5992, 0.9997, 0.4658], ["O", 0.5568, 0.8917, 0.1838], ["O", 0.6249, 0.2244, 0.0836], ["O", 0.7334, 0.3876, 0.1237], ["P", 0.5837, 0.5835, 0.4384], ["O", 0.2852, 0.4487, 0.5132], ["O", 0.5869, 0.3812, 0.9908], ["P", 0.4962, 0.9797, 0.2127], ["O", 0.5655, 0.2489, 0.8453], ["P", 0.0391, 0.1523, 0.2844], ["O", 0.2412, 0.8356, 0.6759], ["P", 0.7268, 0.6796, 0.9393], ["O", 0.2318, 0.2504, 0.9992], ["O", 0.2444, 0.3499, 0.3458], ["P", 0.6533, 0.1145, 0.1297], ["O", 0.1317, 0.1061, 0.2159], ["O", 0.6699, 0.9656, 0.858], ["O", 0.4361, 0.1438, 0.6648], ["O", 0.36, 0.9102, 0.974], ["O", 0.1266, 0.3424, 0.8522], ["O", 0.8184, 0.9584, 0.991], ["P", 0.6787, 0.3286, 0.049], ["O", 0.6996, 0.5821, 0.4213], ["O", 0.4148, 0.5254, 0.0458], ["O", 0.3876, 0.589, 0.8611], ["O", 0.4751, 0.8484, 0.4493], ["O", 0.4049, 0.717, 0.9928], ["P", 0.7327, 0.0139, 0.9489], ["Si", 0.179, 0.4372, 0.7907], ["Si", 0.3809, 0.0404, 0.6191], ["O", 0.303, 0.4264, 0.8147], ["O", 0.6515, 0.6056, 0.905], ["O", 0.3906, 0.995, 0.1572], ["O", 0.2663, 0.0845, 0.6485], ["O", 0.8189, 0.5267, 0.286], ["O", 0.3805, 0.7958, 0.8065], ["Si", 0.3218, 0.1879, 0.6964], ["O", 0.4315, 0.3477, 0.416], ["Si", 0.3337, 0.2131, 0.9382], ["P", 0.859, 0.6901, 0.0613], ["O", 0.7446, 0.7098, 0.2789], ["O", 0.7493, 0.1068, 0.1838], ["O", 0.6014, 0.8354, 0.7302], ["O", 0.8783, 0.1848, 0.0273], ["O", 0.8474, 0.657, 0.939], ["Si", 0.3331, 0.4191, 0.403], ["P", 0.7851, 0.6293, 0.3439], ["O", 0.8694, 0.5822, 0.1126], ["O", 0.4129, 0.7575, 0.6244], ["P", 0.9851, 0.1915, 0.075], ["O", 0.285, 0.2922, 0.6441], ["P", 0.4004, 0.6293, 0.3286], ["O", 0.6438, 0.047, 0.0262], ["O", 0.0437, 0.0918, 0.0497], ["O", 0.7494, 0.2988, 0.9515], ["Si", 0.2157, 0.3747, 0.5828], ["O", 0.0368, 0.5431, 0.4363], ["O", 0.3738, 0.6901, 0.2402], ["O", 0.5501, 0.0891, 0.1864], ["Si", 0.4205, 0.8174, 0.9211], ["P", 0.3501, 0.8326, 0.6957], ["O", 0.1435, 0.5407, 0.8513], ["O", 0.7622, 0.1193, 0.8925], ["P", 0.4005, 0.4926, 0.7886], ["O", 0.2156, 0.0204, 0.0678], ["O", 0.3527, 0.5201, 0.3332], ["O", 0.0845, 0.2548, 0.3269], ["O", 0.9023, 0.2466, 0.8417], ["P", 0.5546, 0.363, 0.4159], ["P", 0.1144, 0.0208, 0.129], ["O", 0.5428, 0.8411, 0.9189], ["P", 0.5185, 0.332, 0.9021], ["P", 0.0009, 0.6382, 0.3876], ["P", 0.9172, 0.5296, 0.2126], ["O", 0.1662, 0.4451, 0.0172], ["O", 0.4921, 0.4306, 0.8374], ["O", 0.7209, 0.7864, 0.879], ["O", 0.5243, 0.6103, 0.337], ["P", 0.4969, 0.9668, 0.4406], ["O", 0.5481, 0.484, 0.4848], ["O", 0.1545, 0.437, 0.6713], ["Si", 0.1423, 0.3307, 0.9742], ["O", 0.9838, 0.0843, 0.3505], ["O", 0.925, 0.7731, 0.0906], ["O", 0.0397, 0.2844, 0.031], ["O", 0.4039, 0.0153, 0.4997], ["O", 0.1408, 0.3124, 0.5023], ["P", 0.1451, 0.5565, 0.9718], ["O", 0.4592, 0.9928, 0.326], ["O", 0.249, 0.6161, 0.9916], ["O", 0.7341, 0.7099, 0.0578], ["O", 0.3746, 0.1093, 0.9901], ["O", 0.3768, 0.6761, 0.4381], ["O", 0.4144, 0.5203, 0.6825], ["O", 0.9617, 0.4306, 0.1897], ["Si", 0.3379, 0.0063, 0.0461], ["O", 0.9692, 0.2, 0.1908], ["O", 0.8752, 0.6519, 0.4173], ["O", 0.0489, 0.7389, 0.396], ["O", 0.5595, 0.6727, 0.5135], ["O", 0.0685, 0.9256, 0.1584], ["O", 0.409, 0.9376, 0.685]]}, "structure_after_r2scan": {"lattice_angstrom": [[13.254, 0.177, 0.302], [0.177, 12.88, 0.125], [0.302, 0.125, 12.726]], "sites_fractional": [["O", 0.99, 0.5365, 0.2097], ["O", 0.6778, 0.3229, 0.4469], ["O", 0.289, 0.1666, 0.3809], ["O", 0.2964, 0.1899, 0.8121], ["P", 0.3615, 0.5955, 0.9954], ["P", 0.7938, 0.2444, 0.972], ["P", 0.2452, 0.2705, 0.3671], ["P", 0.6147, 0.8923, 0.849], ["O", 0.4118, 0.285, 0.9438], ["O", 0.0621, 0.6468, 0.9774], ["O", 0.5172, 0.31, 0.5802], ["Si", 0.5032, 0.7508, 0.5119], ["O", 0.5411, 0.0595, 0.4331], ["O", 0.5292, 0.9148, 0.1473], ["O", 0.5464, 0.2616, 0.1401], ["O", 0.6281, 0.4408, 0.1556], ["P", 0.6283, 0.5758, 0.4575], ["O", 0.3392, 0.4434, 0.499], ["O", 0.5577, 0.385, 0.9854], ["P", 0.4549, 0.977, 0.2065], ["O", 0.585, 0.2325, 0.8593], ["P", 0.0773, 0.1876, 0.2784], ["O", 0.267, 0.7224, 0.688], ["P", 0.7282, 0.7127, 0.919], ["O", 0.2214, 0.2683, 0.9893], ["O", 0.3174, 0.355, 0.3186], ["P", 0.5864, 0.1454, 0.1671], ["O", 0.1402, 0.1053, 0.2045], ["O", 0.6389, 0.0037, 0.8918], ["O", 0.4185, 0.0986, 0.6671], ["O", 0.344, 0.8975, 0.9706], ["O", 0.1358, 0.358, 0.8248], ["O", 0.7522, 0.9682, 0.05], ["P", 0.6126, 0.3536, 0.09], ["O", 0.7431, 0.5587, 0.4384], ["O", 0.3627, 0.5236, 0.0838], ["O", 0.4242, 0.5557, 0.8937], ["O", 0.5333, 0.862, 0.4596], ["O", 0.4065, 0.705, 0.0075], ["P", 0.6926, 0.0426, 0.992], ["Si", 0.1927, 0.4533, 0.7622], ["Si", 0.3467, 0.0082, 0.6237], ["O", 0.3104, 0.4427, 0.7999], ["O", 0.6617, 0.6401, 0.8738], ["O", 0.346, 0.9814, 0.1627], ["O", 0.2452, 0.0836, 0.6387], ["O", 0.8057, 0.5368, 0.255], ["O", 0.4005, 0.7698, 0.8137], ["Si", 0.3165, 0.1735, 0.687], ["O", 0.5024, 0.3688, 0.3901], ["Si", 0.3178, 0.2085, 0.9319], ["P", 0.8543, 0.7022, 0.0428], ["O", 0.7907, 0.7205, 0.3318], ["O", 0.6741, 0.1349, 0.2292], ["O", 0.5845, 0.8968, 0.7413], ["O", 0.8754, 0.2041, 0.0577], ["O", 0.8493, 0.6968, 0.914], ["Si", 0.3938, 0.4253, 0.3848], ["P", 0.8206, 0.6132, 0.3508], ["O", 0.8666, 0.5832, 0.0719], ["O", 0.4476, 0.7669, 0.6243], ["P", 0.9869, 0.2202, 0.0743], ["O", 0.303, 0.2847, 0.6321], ["P", 0.4665, 0.6364, 0.3238], ["O", 0.5991, 0.1013, 0.0498], ["O", 0.0441, 0.1172, 0.0436], ["O", 0.7105, 0.2895, 0.0498], ["Si", 0.2548, 0.3749, 0.5593], ["O", 0.9808, 0.3966, 0.3533], ["O", 0.4623, 0.7034, 0.232], ["O", 0.482, 0.0985, 0.2076], ["Si", 0.421, 0.8064, 0.9306], ["P", 0.3542, 0.7849, 0.7031], ["O", 0.1447, 0.5581, 0.8168], ["O", 0.7553, 0.1363, 0.939], ["P", 0.4168, 0.4944, 0.7884], ["O", 0.1831, 0.9885, 0.0566], ["O", 0.4044, 0.5366, 0.3235], ["O", 0.1578, 0.2748, 0.2829], ["O", 0.8361, 0.3089, 0.8886], ["P", 0.5764, 0.3483, 0.4883], ["P", 0.091, 0.0286, 0.1253], ["O", 0.536, 0.8469, 0.9328], ["P", 0.5172, 0.3158, 0.8943], ["P", 0.0158, 0.5029, 0.3365], ["P", 0.888, 0.504, 0.1661], ["O", 0.15, 0.4668, 0.9929], ["O", 0.4934, 0.3997, 0.8066], ["O", 0.7153, 0.8285, 0.8728], ["O", 0.5813, 0.5944, 0.3471], ["P", 0.4792, 0.9694, 0.4337], ["O", 0.5816, 0.4878, 0.5183], ["O", 0.1842, 0.4466, 0.6383], ["Si", 0.1364, 0.3497, 0.9511], ["O", 0.0276, 0.1476, 0.3724], ["O", 0.9143, 0.776, 0.093], ["O", 0.0291, 0.3052, 0.0015], ["O", 0.3805, 0.9665, 0.5076], ["O", 0.1923, 0.3202, 0.4679], ["P", 0.1435, 0.5795, 0.9386], ["O", 0.4286, 0.9472, 0.3242], ["O", 0.2528, 0.6248, 0.9524], ["O", 0.7306, 0.7206, 0.0445], ["O", 0.3397, 0.1009, 0.9937], ["O", 0.434, 0.6883, 0.4329], ["O", 0.4385, 0.5536, 0.6931], ["O", 0.8786, 0.3996, 0.1272], ["Si", 0.3061, 0.9914, 0.044], ["O", 0.0033, 0.2391, 0.191], ["O", 0.9259, 0.5849, 0.3913], ["O", 0.1143, 0.5432, 0.3576], ["O", 0.6072, 0.6787, 0.5189], ["O", 0.0183, 0.9567, 0.1675], ["O", 0.335, 0.9059, 0.699]]}, "run_times": ["r²SCAN and HSE06 on the channel's crystal in our DFT code (8 atoms): 120 s on 16 vCPUs (Intel Xeon).", "melt, quench and vibrations of the glass with PET-MAD, 6 runs (114 atoms): 2,326 to 2,442 s each on 4 vCPUs (AMD EPYC).", "r²SCAN relaxation of the glass in our DFT code, 5 runs (114 atoms): 423 to 877 s each on 16 vCPUs (AMD EPYC, Intel Xeon).", "levels of the glass in our DFT code, once with HSE06 and twice with dielectric-dependent PBE0, 5 runs (114 atoms): 280 to 1,039 s each on 16 vCPUs (AMD EPYC, Intel Xeon).", "r²SCAN relaxation of the glass in our DFT code, with no result: 3,830 s on 16 vCPUs (AMD EPYC).", "melt and quench of the insulator on the channel with PET-MAD, 10 runs (228 atoms): 974 to 1,493 s each on 16 vCPUs (AMD EPYC).", "r²SCAN relaxation of the stack in our DFT code, 10 runs (228 atoms): 219 to 529 s each on 16 vCPUs (Intel Xeon)."]}